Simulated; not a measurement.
{"formula": "AgMgGaF6", "space_group": "P-31c", "property": "Seebeck coefficient against doping and temperature", "of": {"carriers": "electrons"}, "method": {"name": "Boltzmann equation at a constant relaxation time, on r²SCAN's bands with spin–orbit coupling", "program": "The DFT code and BoltzTraP2 26.3.1", "known_error": "In our only tests with gaps over 1 eV in r²SCAN, on three oxides and TiCoSb, whose gaps reach 2.2 eV, it fell short of all 14 measured coefficients, typically by a third. Our checks add no k-points between the lines that a note describes, so a value can occasionally be off by several times what they show, above all where many bands cross near an edge, as in a supercell."}, "notes": ["Each mass is that of one parabolic band with as many electrons and the same conductivity or Seebeck coefficient.", "The values without an axis are for grains of all orientations side by side.", "While one sign of carrier conducts, the coefficient depends on how the relaxation time changes with energy, and not on its length. The second set of values has scattering in proportion to the density of states, which in doped crystals missed measurements by more, nearly always falling short, and sometimes had the wrong sign.", "The highest power factor is sought among the dopings of 10¹⁷ to 10²¹ per cm³ that give the coefficient the carriers' own sign, and leave the Fermi level within 0.5 eV of the gap.", "Doping only moves the Fermi level in the static crystal's bands, which is crude at 10²¹ per cm³. Phonon drag and polarons are left out, and whether the crystal can be so doped or so heated isn't calculated.", "The remaining notes are on the crystal's structure and ground state.", "r²SCAN puts Cu's and Ag's filled d levels too high, so such a compound's gap is typically 1 to 2 eV too narrow, and can close."], "structure": {"cell": {"a": 5.202, "c": 10.284}, "sites": [["Ag", "2b", 0, 0, 0], ["Mg", "2c", "1/3", "2/3", 0.25], ["Ga", "2d", "2/3", "1/3", 0.25], ["F", "12i", 0.0132, 0.3806, 0.6482]], "relaxed_in": "r²SCAN", "starting_structure": "a calculated one from the Alexandria database"}, "values": {"net_doping_per_cm3": [1e+18, 1e+19, 1e+20, 1e+21], "seebeck_coefficient_microvolt_per_K": {"300 K": [-414, -222, -73, null], "600 K": [-504, -308, -131, null], "900 K": [-557, -360, -174, null]}, "seebeck_coefficient_with_scattering_by_density_of_states_microvolt_per_K": {"300 K": [-370, -182, null, null], "600 K": [-458, -264, -96, null], "900 K": [-510, -314, -134, null]}, "seebeck_coefficient_by_axis_microvolt_per_K": {"a": {"300 K": [-414, -222, -73, null], "600 K": [-504, -308, -131, null], "900 K": [-557, -360, -174, null]}, "c": {"300 K": [null, null, null, null], "600 K": [-504, -308, -131, null], "900 K": [-557, -360, -175, null]}}, "conductivity_over_relaxation_time_1e18_per_ohm_m_s": {"300 K": [0.052, 0.52, 5.0, null], "600 K": [0.051, 0.51, 5.0, null], "900 K": [0.05, 0.5, 4.9, null]}, "conductivity_over_relaxation_time_by_axis_1e18_per_ohm_m_s": {"a": {"300 K": [0.052, 0.51, 5.0, null], "600 K": [0.051, 0.51, 5.0, null], "900 K": [0.05, 0.5, 4.9, null]}, "c": {"300 K": [null, null, 5.1, null], "600 K": [0.051, 0.51, 5.0, null], "900 K": [0.05, 0.5, 5.0, null]}}, "fermi_level_above_the_conduction_band_bottom_eV": {"300 K": [-0.06, 0.01, 0.14, null], "600 K": [-0.17, -0.05, 0.12, null], "900 K": [-0.31, -0.12, 0.1, null]}, "conductivity_mass_in_electron_masses": {"300 K": [0.55, 0.55, 0.56, null], "600 K": [0.55, 0.56, 0.57, null], "900 K": [0.56, 0.56, 0.57, null]}, "seebeck_mass_in_electron_masses": {"300 K": [0.54, 0.54, 0.54, null], "600 K": [0.54, 0.54, 0.55, null], "900 K": [0.55, 0.55, 0.55, null]}, "highest_power_factor_over_relaxation_time_1e10_W_per_m_K2_s": {"300 K": 3.1, "600 K": null, "900 K": 16}, "doping_at_that_power_factor_per_cm3": {"300 K": 3e+19, "600 K": null, "900 K": 2e+20}, "seebeck_coefficient_at_that_power_factor_microvolt_per_K": {"300 K": -133, "600 K": null, "900 K": -132}, "gap_of_these_bands_eV": 2.89}, "ground_state": {"method": "r²SCAN", "program": "dft", "energy_above_hull_meV_per_atom": 28, "magnetic_order": "none"}, "notes_on_the_results": {"notes": ["The bands have a gap of 2.89 eV, against a gap of 2.98 eV without spin–orbit coupling.", "Within 0.3 eV of their bottom, the conduction bands have minima at Γ (one valley).", "The sums count the calculated bands' states within 1.2 eV of the band edges, with BoltzTraP2's limit on the Fermi function's argument (fd._FD_XMAX) set to 60. For the second set, our script finds the mean squared velocity at each energy in bins of 0.005 meV, on up to eight randomly shifted k-meshes.", "BoltzTraP2 interpolated the bands from 150 k-points that symmetry leaves distinct, and misses further points near the edges by about 1 meV. The crystal's lattice planes lie up to 10.3 Å apart, so each k-point near a band edge was put on a line of 16 across the zone, at right angles to those planes. As a check, the sums were repeated with lines of half as many, and with a Fourier series that is smoother from one line to the next, each time with other random shifts. That changes the given tables of Seebeck coefficients and conductivities by 5% or less, with a coefficient's size taken as at least 86 μV/K and at most 500. Any that it changes by over 5%, or doesn't give, is null, as is an axis's coefficient wherever its conductivity is. So is any mass or power factor that rests on one, or itself changes by over 10%, or whose best doping isn't settled.", "A Seebeck coefficient is also null where the Fermi level would lie over 0.5 eV beyond the gap, which wasn't calculated."]}, "run_times": {"this_property": ["r²SCAN+SOC single point with band energies, 2 runs (18 atoms, 48 k-points): 16 s (bands at 28 k-points) and 17 s (bands at 40 k-points) on 16 vCPUs (AMD EPYC).", "r²SCAN+SOC single point with band energies (18 atoms, 48 k-points, bands at 112 k-points): 67 s on 16 vCPUs (Intel Xeon).", "BoltzTraP2, band interpolation and Boltzmann transport, 3 runs (18 atoms, 12 bands): from 30 s (78 irreducible k-points) to 41 s (150 irreducible k-points) on 4 vCPUs (AMD EPYC), summing to 1.8 min.", "BoltzTraP2, band interpolation and search for valleys (18 atoms, 12 bands, 44 irreducible k-points): 4 s on 4 vCPUs (Intel Xeon).", "Together these used 34 vCPU-minutes."]}}